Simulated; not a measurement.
{"series": "Guests as interstitials at the coincidence interface of tetragonal MoSi2(110) with Si-terminated 3C-SiC(111)", "what_changes": "the guest", "about": "These values are gathered from the members' own records, and the series may have further members that aren't given here. A pair of members is compared in the methods that have both. The methods disagree on it if two put it in opposite orders, each by more than any stated margin, and it's otherwise too close to tell if one is within that margin. Signs are counted likewise. A percentage is null where the mean size is within the margin. Agreement between methods doesn't show that they're right.", "quantities": [{"quantity": "segregation energy, in eV: the guest's lowest form at the interface less its lowest in the bulk, so negative where it's bound", "methods_and_checks": ["r²SCAN relaxations, from a learned potential's search, with the other methods as single points on those structures, scaled to their own lattices. They're at 0 K, with one guest in a small periodic cell. A guest is kept to its named sort of site, in the bulk too, though it may prefer another. In our tests on 6 cases at interfaces, twice the area moved the lowest segregation energy by 0.04 eV on average (8% of the mean size, and at most 0.11 eV), and the change in the work of separation by 0.07 eV on average (8% of the mean size, and at most 0.18 eV). Harder searches on other potentials found a form over 0.05 eV lower, in the bulk or at the interface, in none of 20 random cases, and on the faces in 4 of 20. None of those tests had a compound wire or SiO2. An added guest in a conducting compound has many forms. The perfect crystal's energy, from which a segregation energy counts, is corrected to a cell of 432 sites, by a method's own change there, or else by that of r²SCAN (or RPBE, for RPBE+D4). In MoSi2 and WSi2 a defect's energy can converge slowly with the cell's size. So a weak binding's sign may differ at a lower coverage. Too few measurements could be compared to pass or fail our segregation energies at interfaces. Against the only one, a loosely measured enthalpy at Al's interface with Al₂O₃, r²SCAN bound the guest too weakly, by 57% of the measured size."], "members": [{"member": "H as an interstitial", "r²SCAN": -1.24, "PBEsol": -1.16, "RPBE": -1.16}, {"member": "B as an interstitial", "r²SCAN": -1.49, "PBEsol": -1.35, "RPBE": -1.38}, {"member": "C as an interstitial", "r²SCAN": -4.68, "PBEsol": -4.04, "RPBE": -4.14}, {"member": "N as an interstitial", "r²SCAN": -4.96, "PBEsol": -4.17, "RPBE": -4.2}, {"member": "O as an interstitial", "r²SCAN": -4.56, "PBEsol": -4.02, "RPBE": -4.05}, {"member": "F as an interstitial", "r²SCAN": -4.63, "PBEsol": -4.46, "RPBE": -4.29}], "agreement": {"margin": 0.05, "all methods": {"on_each_member's_sign": {"agree": 6, "disagree": 0}, "on_each_pair's_order": {"agree": 12, "disagree": 1, "too_close_to_tell": 2}}, "PBEsol against r²SCAN": {"on_each_member's_sign": {"agree": 6, "disagree": 0}, "on_each_pair's_order": {"agree": 12, "disagree": 1, "too_close_to_tell": 2}, "mean_difference": 0.393, "mean_absolute_difference_as_percent_of_the_mean_size": 10.9, "mean_absolute_difference_in_changes_between_members_as_percent_of_their_mean_size": 19.2}, "RPBE against r²SCAN": {"on_each_member's_sign": {"agree": 6, "disagree": 0}, "on_each_pair's_order": {"agree": 13, "disagree": 1, "too_close_to_tell": 1}, "mean_difference": 0.39, "mean_absolute_difference_as_percent_of_the_mean_size": 10.9, "mean_absolute_difference_in_changes_between_members_as_percent_of_their_mean_size": 17.2}}}, {"quantity": "change in the ideal work of separation, in eV for each guest, when the interface is parted into two free faces, with the guest on the face of the wire", "methods_and_checks": ["r²SCAN relaxations, from a learned potential's search, with the other methods as single points on those structures, scaled to their own lattices. They're at 0 K, with one guest in a small periodic cell. A guest is kept to its named sort of site, in the bulk too, though it may prefer another. In our tests on 6 cases at interfaces, twice the area moved the lowest segregation energy by 0.04 eV on average (8% of the mean size, and at most 0.11 eV), and the change in the work of separation by 0.07 eV on average (8% of the mean size, and at most 0.18 eV). Harder searches on other potentials found a form over 0.05 eV lower, in the bulk or at the interface, in none of 20 random cases, and on the faces in 4 of 20. None of those tests had a compound wire or SiO2. An added guest in a conducting compound has many forms. This sort missed its lab check, of the sign of a guest's effect on adhesion. With the guest in the lowest form that counted on either face, r²SCAN (in some cases r²SCAN+rVV10) had the right sign in 12 of 13 cases where it lowers a measured adhesion, and in 6 of 11 where it raises one (3 of 11 before we found values on oxides' faces unsound, and stopped counting them). With the guest kept on the wire's face those were 9 of 13 and 9 of 11. Most of the measurements are loose, and a bare face can be far more reactive than a real one."], "members": [{"member": "H as an interstitial", "note": "In r²SCAN, PBEsol and RPBE, on the faces, the cell without the guest is magnetic, and the guest can change its moments. ", "r²SCAN": -0.21, "PBEsol": -0.15, "RPBE": -0.21}, {"member": "B as an interstitial", "note": "A form on the faces that relaxed about 0.7 eV lower isn't counted, since in it the guest has sunk into the other material, or displaced one of its atoms. In r²SCAN, PBEsol and RPBE, on the faces, the cell without the guest is magnetic, and the guest can change its moments. ", "r²SCAN": 0.06, "PBEsol": 0.07, "RPBE": -0.04}, {"member": "C as an interstitial", "note": "In r²SCAN, PBEsol and RPBE, on the faces, the cell without the guest is magnetic, and the guest can change its moments. ", "r²SCAN": 0.56, "PBEsol": 0.3, "RPBE": 0.33}, {"member": "N as an interstitial", "note": "In r²SCAN, PBEsol and RPBE, on the faces, the cell without the guest is magnetic, and the guest can change its moments. ", "r²SCAN": 0.31, "PBEsol": 0.03, "RPBE": 0.03}, {"member": "O as an interstitial", "note": "In r²SCAN, PBEsol and RPBE, on the faces, the cell without the guest is magnetic, and the guest can change its moments. ", "r²SCAN": -0.13, "PBEsol": -0.38, "RPBE": -0.43}, {"member": "F as an interstitial", "note": "In r²SCAN, PBEsol and RPBE, on the faces, the cell without the guest is magnetic, and the guest can change its moments. ", "r²SCAN": -1.56, "PBEsol": -1.78, "RPBE": -1.95}], "agreement": {"margin": 0.05, "all methods": {"on_each_member's_sign": {"agree": 4, "disagree": 0, "too_close_to_tell": 2}, "on_each_pair's_order": {"agree": 13, "disagree": 1, "too_close_to_tell": 1}}, "PBEsol against r²SCAN": {"on_each_member's_sign": {"agree": 5, "disagree": 0, "too_close_to_tell": 1}, "on_each_pair's_order": {"agree": 13, "disagree": 1, "too_close_to_tell": 1}, "mean_difference": -0.157, "mean_absolute_difference_as_percent_of_the_mean_size": 38.2, "mean_absolute_difference_in_changes_between_members_as_percent_of_their_mean_size": 20.6}, "RPBE against r²SCAN": {"on_each_member's_sign": {"agree": 4, "disagree": 0, "too_close_to_tell": 2}, "on_each_pair's_order": {"agree": 14, "disagree": 1}, "mean_difference": -0.217, "mean_absolute_difference_as_percent_of_the_mean_size": 45.9, "mean_absolute_difference_in_changes_between_members_as_percent_of_their_mean_size": 21.1}}}, {"quantity": "change in the ideal work of separation, in eV for each guest, when the interface is parted into two free faces, with the guest on the face of the other material", "methods_and_checks": ["r²SCAN relaxations, from a learned potential's search, with the other methods as single points on those structures, scaled to their own lattices. They're at 0 K, with one guest in a small periodic cell. A guest is kept to its named sort of site, in the bulk too, though it may prefer another. In our tests on 6 cases at interfaces, twice the area moved the lowest segregation energy by 0.04 eV on average (8% of the mean size, and at most 0.11 eV), and the change in the work of separation by 0.07 eV on average (8% of the mean size, and at most 0.18 eV). Harder searches on other potentials found a form over 0.05 eV lower, in the bulk or at the interface, in none of 20 random cases, and on the faces in 4 of 20. None of those tests had a compound wire or SiO2. An added guest in a conducting compound has many forms. This sort missed its lab check, of the sign of a guest's effect on adhesion. With the guest in the lowest form that counted on either face, r²SCAN (in some cases r²SCAN+rVV10) had the right sign in 12 of 13 cases where it lowers a measured adhesion, and in 6 of 11 where it raises one (3 of 11 before we found values on oxides' faces unsound, and stopped counting them). With the guest kept on the wire's face those were 9 of 13 and 9 of 11. Most of the measurements are loose, and a bare face can be far more reactive than a real one."], "members": [{"member": "H as an interstitial", "note": "In r²SCAN, PBEsol and RPBE, on the faces, the cell without the guest is magnetic, and the guest can change its moments. ", "r²SCAN": -1.54, "PBEsol": -1.38, "RPBE": -1.54}, {"member": "B as an interstitial", "note": "A form on the faces that relaxed about 0.7 eV lower isn't counted, since in it the guest has sunk into the other material, or displaced one of its atoms. In r²SCAN, PBEsol and RPBE, on the faces, the cell without the guest is magnetic, and the guest can change its moments. ", "r²SCAN": -1.3, "PBEsol": -1.57, "RPBE": -1.46}, {"member": "C as an interstitial", "note": "In r²SCAN, PBEsol and RPBE, on the faces, the cell without the guest is magnetic, and the guest can change its moments. ", "r²SCAN": 0.45, "PBEsol": -0.17, "RPBE": 0.06}, {"member": "N as an interstitial", "note": "In r²SCAN, PBEsol and RPBE, on the faces, the cell without the guest is magnetic, and the guest can change its moments. ", "r²SCAN": 0.32, "PBEsol": -0.43, "RPBE": -0.28}, {"member": "O as an interstitial", "note": "In r²SCAN, PBEsol and RPBE, on the faces, the cell without the guest is magnetic, and the guest can change its moments. ", "r²SCAN": -0.71, "PBEsol": -1.2, "RPBE": -1.16}, {"member": "F as an interstitial", "note": "In r²SCAN, PBEsol and RPBE, on the faces, the cell without the guest is magnetic, and the guest can change its moments. ", "r²SCAN": -3.39, "PBEsol": -3.53, "RPBE": -3.65}], "agreement": {"margin": 0.05, "all methods": {"on_each_member's_sign": {"agree": 4, "disagree": 2}, "on_each_pair's_order": {"agree": 14, "disagree": 1}}, "PBEsol against r²SCAN": {"on_each_member's_sign": {"agree": 4, "disagree": 2}, "on_each_pair's_order": {"agree": 14, "disagree": 1}, "mean_difference": -0.352, "mean_absolute_difference_as_percent_of_the_mean_size": 31.5, "mean_absolute_difference_in_changes_between_members_as_percent_of_their_mean_size": 24.5}, "RPBE against r²SCAN": {"on_each_member's_sign": {"agree": 5, "disagree": 1}, "on_each_pair's_order": {"agree": 15, "disagree": 0}, "mean_difference": -0.31, "mean_absolute_difference_as_percent_of_the_mean_size": 24.1, "mean_absolute_difference_in_changes_between_members_as_percent_of_their_mean_size": 15.8}}}]}